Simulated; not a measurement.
{"formula": "BaAgScSe3", "space_group": "P2_1/m", "property": "point defect", "of": {"defect": "Ba on Ag's site"}, "method": {"name": "r²SCAN+rVV10 supercell at one k-point, searched from several starting structures in PBEsol, corrected for its size, and set against HSE06's band edges", "program": "VASP 6.6.1, with our DFT code for the band edges and the permittivity, and pydefect 0.10.1 for the correction"}, "notes": ["Charges from +1 to −1 were calculated, in a supercell of 48 atoms whose images lie 10.5 Å apart. There, at one mean-value k-point, away from Γ, VASP relaxed ten defect structures with PBEsol, and then, with r²SCAN+rVV10, the best at each charge that the defect held. A relaxation stops, often at its first step in the second functional, once it is predicted to gain under 4 meV more in the first or 8 meV in the second, and that gain is counted. One that runs out of steps may have up to 50 meV left. The size correction (after Kumagai and Oba) uses a static permittivity of 13.0 to 18.9 by axis.", "Only the nearest neighbours are listed, so longer bonds may be left out.", "The remaining notes are on the crystal's structure and ground state.", "r²SCAN+rVV10 puts Cu's and Ag's filled d levels too high, so such a compound's gap is typically 0.6 to 1.1 eV too narrow, and can close."], "caution": "Some of these results are doubtful; see the notes after them.", "structure": {"cell": {"a": 8.223, "b": 4.133, "c": 9.457, "beta": 107.6}, "sites": [["Ag", "2e", 0.0871, 0.25, 0.0933], ["Ba", "2e", 0.2249, 0.25, 0.7607], ["Sc", "2e", 0.6813, 0.25, 0.6533], ["Se", "2e", 0.1038, 0.25, 0.3732], ["Se", "2e", 0.544, 0.25, 0.3568], ["Se", "2e", 0.7278, 0.25, 0.9533]], "relaxed_in": "r²SCAN+rVV10", "starting_structure": "a calculated one from the Alexandria database"}, "values": {"host_band_gap_eV": 1.41, "stable_charges": [1, 0], "transition_levels": [{"charges": "+1/0", "above_valence_band_eV": 1.39, "below_conduction_band_eV": 0.03, "kind": "shallow donor"}], "formation_energy_with_fermi_level_at_valence_band_top_eV": {"+1": 2.65, "0": 4.04}, "formation_energy_with_fermi_level_in_mid_gap_eV": 3.36, "growth_for_these_energies": {"favours_the_defect": "most", "chemical_potentials_from_elements_at_0_K_eV": {"Ba": -4.31, "Ag": 0.0}, "in_equilibrium_with": ["elemental Ag", "solid BaSc₂Se₄ (structure by analogy)", "solid BaSe from the Materials Project"]}, "opposite_growth": {"chemical_potentials_from_elements_at_0_K_eV": {"Ba": -4.81, "Ag": -0.14}, "in_equilibrium_with": ["solid BaSc₂Se₄ (structure by analogy)", "solid Ag₂Se from the Materials Project", "solid BaSe₃ from the Materials Project"], "adds_to_formation_energy_eV": 0.36}}, "ground_state": {"method": "r²SCAN+rVV10", "program": "our DFT code", "energy_above_hull_meV_per_atom": 0, "magnetic_order": "none"}, "notes_on_the_results": {"notes": ["Aligned by the mean electrostatic potential, HSE06's valence-band top lies 0.29 eV below r²SCAN+rVV10's, and its conduction-band bottom 0.25 eV above r²SCAN+rVV10's, whose gap is 0.87 eV with the supercell's settings. Unless it is said below, a deep level stays put while those edges move, so its depth changes by that edge's shift.", "The level (+1/0) is shallow: no deeper state of its electron was found by a search that began in PBEsol, and a hydrogen-like model with a calculated band mass of 0.52 free-electron masses binds it by roughly 0.026 eV.", "At a charge of +1, it has 6 Se at 3.09 to 3.63 Å, 2 Ag at 3.17 Å and 1 Ba at 3.43 Å, where Ag had 4 Se at 2.61 to 2.85 Å and 2 Ag at 2.81 Å, and lies 0.9 Å off the site, and 2 Ag atoms have moved 1.6 Å off their sites.", "At a charge of −1 the extra electrons spread widely from each of the search's usual starting structures that settled in PBEsol, whose conduction band lies too low. So four distorted starting structures were relaxed again at a k-point where that band lies 0.34 eV higher. None gave a settled structure with those electrons localised in the gap. A DX centre isn't ruled out.", "Another form of this crystal is 4 meV per atom lower, so this one may be unstable to a distortion that this supercell can't hold."], "on_the_method": {"known_error": "This sort of defect wasn't checked systematically, but donors' levels deeper than 0.1 eV were 0.4 eV from measured ones on average, and anion vacancies' 0.6 eV; formation energies were 0.5 eV off for Schottky and Frenkel pairs, nearly all in halides, and a like calculation of neutral oxygen vacancies was 0.8 eV off."}}, "run_times": {"this_property": ["Our DFT code, r²SCAN single point, 2 runs (12 atoms): 12 s (36 k-points) and 22 s (120 k-points) on 4 vCPUs (AMD EPYC).", "Our DFT code, r²SCAN single point with band energies (12 atoms, 80 k-points, bands at 141 k-points): 20 s on 16 vCPUs (AMD EPYC).", "Our DFT code, r²SCAN single point with band energies (12 atoms, 80 k-points, bands at 21 k-points): 25 s on 4 vCPUs (AMD EPYC).", "Our DFT code, HSE06 single point with band energies (12 atoms, 48 k-points, bands at 1 k-point): 3.1 min on 16 vCPUs (AMD EPYC).", "Our DFT code, r²SCAN single point with band energies (12 atoms, 70 k-points, bands at 4 k-points): 17 s on 4 vCPUs (AMD EPYC).", "Our DFT code, r²SCAN DFPT Γ-point phonons, permittivity and Born charges with their ground state (12 atoms, 80 k-points, further k-points of its own for the field's response): 2.4 min on 16 vCPUs (AMD EPYC).", "pydefect, finite-size charge corrections, 9 runs: 2 s each on 4 vCPUs (AMD EPYC), summing to 18 s.", "Its runs, timed or not, include those on the perfect crystal, and any on an element, but not those behind its hull of competing phases."]}}